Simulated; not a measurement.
{"formula": "HfAu4Zn2", "space_group": "R-3m", "property": "orbital make-up of the electronic states", "method": {"name": "r²SCAN, with Löwdin's projections of the states", "program": "our DFT code", "known_error": "In our tests on 61 crystals, our DFT code and VASP agreed within 0.05 eV on a centre and 1 point on a share nine times in ten, but another choice of orbitals often changes a share by 10 to 60% of itself, and typically moves a centre by 0.1 eV, or by 0.3 for an early metal's d and 0.7 for a metal's p."}, "notes": ["Our DFT code projects the states on free atoms' orbitals, made orthogonal by Löwdin's method, and our own script averages over energy, so counts and shares are approximate.", "A shell's centre is the mean energy of the middle 80% of its filled states, over all its element's atoms, and its marks are the means around their 10% and 90% points. Its count includes its share of the bonds, so a formally empty shell has one too.", "In our tests against measurement (in arXiv:1505.05245 and arXiv:2007.11150), r²SCAN put the d states of Zn and Cd 1.6 to 3.2 eV too high.", "Energies are from the Fermi level, and states are counted down to −12 eV, or −17 for Hf 5d and Zn 3d. A shell may have gaps between its marks, so its centre is a mean and needn't be a level. Weight in a distant band can pull a mark far out, and the centre too.", "Densities of states are of both spins, and are converged to about 5%, except beside narrow peaks and in dips. Those at the Fermi level are averaged over about 0.1 eV, so beside a steep edge they take in its tail.", "These states are calculated without spin–orbit coupling, which would split Au 5d and Hf 5d."], "caution": "Some of these results are doubtful; see the notes after them.", "values": {"filled_shells": {"Hf 5d": {"electrons_per_atom": 3.4, "centre_eV": -3.22, "lower_mark_eV": -7.1, "upper_mark_eV": -0.4}, "Au 5d": {"electrons_per_atom": 9.7, "centre_eV": -4.97, "lower_mark_eV": -6.7, "upper_mark_eV": -3.4}, "Zn 3d": {"electrons_per_atom": 10.0, "centre_eV": -7.84, "lower_mark_eV": -8.1, "upper_mark_eV": -6.7}}, "states_at_the_fermi_level_per_eV_per_atom": 0.4, "mean_states_per_eV_per_atom_in_ranges_from_the_fermi_level": {"−1.5 to 0 eV": 0.34, "−0.3 to 0 eV": 0.36, "0 to 0.3 eV": 0.5, "0 to 1.5 eV": 0.44}, "shares_at_the_fermi_level_percent": {"Hf 5d": 42, "Au 5d": 15, "Zn 3d": 1, "the rest": 42}, "states_at_the_fermi_level_per_eV_per_atom_of_its_element": {"Hf 5d": 1.17, "Au 5d": 0.11, "Zn 3d": 0.007}}, "structure": {"cell": {"a": 4.488, "c": 21.285}, "sites": [["Hf", "3a", 0, 0, 0], ["Au", "6c", 0, 0, 0.1317], ["Au", "6c", 0, 0, 0.3955], ["Zn", "6c", 0, 0, 0.2568]], "relaxed_in": "r²SCAN", "starting_structure": "a calculated one from the Alexandria database"}, "ground_state": {"method": "r²SCAN", "program": "our DFT code", "energy_above_hull_meV_per_atom": 103, "magnetic_order": "none"}, "notes_on_the_results": {"notes": ["Within 1.5 eV of the Fermi level the density of states, per eV and atom and averaged over about 0.1 eV, is highest (0.53) at +1.35 eV. Within 1.5 eV of the Fermi level it is lowest (0.31) at −1.20 eV.", "The rest of the states lies in shells that aren't named, such as most elements' outer s, or in no orbital, as between the atoms. At the Fermi level it is so large that the named shells are a poor description. Most metals' empty p shells aren't projected on, so their neighbours' counts and shares take in part of that weight."]}, "run_times": {"this_property": ["Our DFT code, r²SCAN single point with density of states (7 atoms, 9×9×9 k-mesh, 17×17×17 k-mesh for the density of states): 26 s on 16 vCPUs (Intel Xeon)."]}}